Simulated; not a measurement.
{"formula": "InAl2As3", "space_group": "Cc", "property": "infrared spectrum", "method": {"name": "r²SCAN+rVV10, from the harmonic vibrations at Γ and the Born charges, with the response to a field in r²SCAN", "program": "dft", "known_error": "In our tests of r²SCAN on 200 measured infrared and Raman lines of 41 crystals, half of the frequencies were within 1.6% and nine in ten within 7%, soft ones worst, but no intensity was compared with a measurement."}, "notes": ["By symmetry, the optical modes are 16A′ + 17A″, seen in both Raman and infrared spectra.", "The lines are at their harmonic, transverse frequencies. Stability away from Γ wasn't calculated. Intensities are areas, averaged over directions and for a mole of the formula as it's written. A relative one has the largest as 100. Brackets give the direction of the field that is absorbed. Only the main shares of the kinetic energy are given. A line with no motion named may still stretch bonds.", "The remaining notes are on the crystal's structure and ground state.", "The gap in r²SCAN+rVV10 is typically 20 to 30% too narrow, by our tests."], "caution": "Some of these results are doubtful; see the notes after them.", "values": {"infrared_active_lines": 33, "strongest_line_cm-1": 354, "its_intensity_km_per_mol": 465, "total_intensity_km_per_mol": 1821, "highest_polar_longitudinal_frequency_cm-1": 384, "lines": [{"frequency_cm-1": 57, "symmetry": "A″ (∥ b)", "relative_intensity": 0, "raman_active": true, "kinetic_energy": "In 51%, As 43%"}, {"frequency_cm-1": 59, "symmetry": "A′ (⊥ b)", "relative_intensity": 0, "raman_active": true, "kinetic_energy": "As 46%, In 46%"}, {"frequency_cm-1": 74, "symmetry": "A″ (∥ b)", "relative_intensity": 0, "raman_active": true, "kinetic_energy": "In 48%, As 44%"}, {"frequency_cm-1": 80, "symmetry": "A′ (⊥ b)", "relative_intensity": 0, "raman_active": true, "kinetic_energy": "As 53%, In 33%"}, {"frequency_cm-1": 92, "symmetry": "A′ (⊥ b)", "relative_intensity": 0, "raman_active": true, "kinetic_energy": "As 57%, In 24%, Al 19%"}, {"frequency_cm-1": 101, "symmetry": "A″ (∥ b)", "relative_intensity": 0, "raman_active": true, "kinetic_energy": "As 62%, Al 20%, In 18%"}, {"frequency_cm-1": 110, "symmetry": "A″ (∥ b)", "relative_intensity": 1, "raman_active": true, "kinetic_energy": "As 52%, In 29%, Al 19%"}, {"frequency_cm-1": 116, "symmetry": "A′ (⊥ b)", "relative_intensity": 0, "raman_active": true, "kinetic_energy": "As 60%, In 20%, Al 20%"}, {"frequency_cm-1": 128, "symmetry": "A′ (⊥ b)", "relative_intensity": 0, "raman_active": true, "kinetic_energy": "As 66%, Al 22%"}, {"frequency_cm-1": 130, "symmetry": "A″ (∥ b)", "relative_intensity": 0, "raman_active": true, "kinetic_energy": "As 68%, Al 22%"}, {"frequency_cm-1": 182, "symmetry": "A′ (⊥ b)", "relative_intensity": 1, "raman_active": true, "kinetic_energy": "As 88%"}, {"frequency_cm-1": 186, "symmetry": "A″ (∥ b)", "relative_intensity": 0, "raman_active": true, "kinetic_energy": "As 98%"}, {"frequency_cm-1": 196, "symmetry": "A″ (∥ b)", "relative_intensity": 0, "raman_active": true, "kinetic_energy": "As 78%, In 16%"}, {"frequency_cm-1": 196, "symmetry": "A′ (⊥ b)", "relative_intensity": 2, "raman_active": true, "kinetic_energy": "As 88%"}, {"frequency_cm-1": 197, "symmetry": "A″ (∥ b)", "relative_intensity": 0, "raman_active": true, "kinetic_energy": "As 75%, In 19%"}, {"frequency_cm-1": 207, "symmetry": "A′ (⊥ b)", "relative_intensity": 8, "raman_active": true, "kinetic_energy": "As 59%, In 37%"}, {"frequency_cm-1": 214, "symmetry": "A″ (∥ b)", "relative_intensity": 8, "raman_active": true, "kinetic_energy": "As 71%, In 27%"}, {"frequency_cm-1": 215, "symmetry": "A″ (∥ b)", "relative_intensity": 5, "raman_active": true, "kinetic_energy": "As 69%, In 29%"}, {"frequency_cm-1": 216, "symmetry": "A′ (⊥ b)", "relative_intensity": 8, "raman_active": true, "kinetic_energy": "As 72%, In 26%"}, {"frequency_cm-1": 221, "symmetry": "A″ (∥ b)", "relative_intensity": 2, "raman_active": true, "kinetic_energy": "As 76%, In 23%"}, {"frequency_cm-1": 222, "symmetry": "A′ (⊥ b)", "relative_intensity": 16, "raman_active": true, "kinetic_energy": "As 70%, In 30%"}, {"frequency_cm-1": 327, "symmetry": "A″ (∥ b)", "relative_intensity": 2, "raman_active": true, "kinetic_energy": "Al 83%, As 17%", "motion": "stretches Al–As"}, {"frequency_cm-1": 332, "symmetry": "A′ (⊥ b)", "relative_intensity": 4, "raman_active": true, "kinetic_energy": "Al 76%, As 24%", "motion": "stretches Al–As"}, {"frequency_cm-1": 333, "symmetry": "A′ (⊥ b)", "relative_intensity": 4, "raman_active": true, "kinetic_energy": "Al 82%, As 18%", "motion": "stretches Al–As"}, {"frequency_cm-1": 334, "symmetry": "A″ (∥ b)", "relative_intensity": 0, "raman_active": true, "kinetic_energy": "Al 82%, As 18%", "motion": "stretches Al–As"}, {"frequency_cm-1": 338, "symmetry": "A″ (∥ b)", "relative_intensity": 0, "raman_active": true, "kinetic_energy": "Al 81%, As 19%", "motion": "stretches Al–As"}, {"frequency_cm-1": 347, "symmetry": "A′ (⊥ b)", "relative_intensity": 22, "raman_active": true, "kinetic_energy": "Al 82%, As 18%", "motion": "stretches Al–As"}, {"frequency_cm-1": 348, "symmetry": "A″ (∥ b)", "relative_intensity": 8, "raman_active": true, "kinetic_energy": "Al 84%, As 16%", "motion": "stretches Al–As"}, {"frequency_cm-1": 351, "symmetry": "A′ (⊥ b)", "relative_intensity": 60, "raman_active": true, "kinetic_energy": "Al 80%, As 20%", "motion": "stretches Al–As"}, {"frequency_cm-1": 351, "symmetry": "A′ (⊥ b)", "relative_intensity": 51, "raman_active": true, "kinetic_energy": "Al 81%, As 19%", "motion": "stretches Al–As"}, {"frequency_cm-1": 354, "symmetry": "A″ (∥ b)", "relative_intensity": 100, "raman_active": true, "kinetic_energy": "Al 78%, As 22%", "motion": "stretches Al–As"}, {"frequency_cm-1": 359, "symmetry": "A′ (⊥ b)", "relative_intensity": 83, "raman_active": true, "kinetic_energy": "Al 73%, As 27%", "motion": "stretches Al–As"}, {"frequency_cm-1": 363, "symmetry": "A″ (∥ b)", "relative_intensity": 2, "raman_active": true, "kinetic_energy": "Al 85%", "motion": "stretches Al–As"}]}, "structure": {"cell": {"a": 7.094, "b": 12.305, "c": 7.089, "beta": 109.35}, "sites": [["In", "4a", 0, 0.0863, 0], ["Al", "4a", 0.0007, 0.2534, 0.5007], ["Al", "4a", 0.0005, 0.4172, 1.0001], ["As", "4a", 0.1076, 0.4178, 0.3676], ["As", "4a", 0.1329, 0.2605, 0.8694], ["As", "4a", 0.1367, 0.0926, 0.3902]], "relaxed_in": "r²SCAN+rVV10", "starting_structure": "a calculated one from the Alexandria database"}, "ground_state": {"method": "r²SCAN+rVV10", "program": "dft", "energy_above_hull_meV_per_atom": 3, "magnetic_order": "none"}, "notes_on_the_results": {"notes": ["The second strongest line, at 359 cm⁻¹, is 83% as strong as the strongest, so a small error could make them change places.", "The Born charges, as means over directions and each element's atoms, are 2.47 for In, 2.19 for Al and −2.28 for As."]}, "run_times": {"this_property": ["r²SCAN+rVV10 finite-difference Γ-point phonons with their ground state (12 atoms, 60 k-points): 21 min on 16 vCPUs (Intel Xeon).", "r²SCAN DFPT permittivity and Born charges with their ground state, 2 runs (12 atoms): 2.9 min (60 k-points, 144-point k-mesh for the field's response in a reduced basis) and 11 min (6×6×6 k-mesh, 10×10×10 k-mesh for the field's response in a reduced basis) on 16 vCPUs (AMD EPYC).", "Together these used 9.2 vCPU-hours."]}}